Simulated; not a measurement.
{"formula": "NbMn2P12", "space_group": "C2/c", "property": "surface energy and band edges", "of": {"face": "(2 0 -1)", "terminations": ["P, with P at 0.24 Å and P at 0.39 Å beneath it as cut", "P, with P at 0.12 Å and Mn at 0.47 Å beneath it as cut"]}, "method": {"name": "r²SCAN on a slab, with HSE06 for the band edges that are marked so", "program": "dft"}, "notes": ["Those differ slightly, which adds to the error of any difference between the runs, and can by itself fail a check.", "The cut breaks 8.5 P–P (2.19 to 2.29 Å), 5.1 Mn–P (2.19 to 2.30 Å), 3.4 Nb–P (2.57 to 2.68 Å) and 1.7 Mn–Mn (2.88 Å) bonds per nm², for the two new faces together.", "The slab's two sides differ, so its energy and stress are their means, and any pair of numbers is in the order of the terminations.", "The slab is bare and stoichiometric. A learned potential (PET-OMat) chose its cut and starting positions, from which r²SCAN relaxed it, with its middle held.", "The remaining notes are on the crystal's structure and ground state.", "r²SCAN can choose the wrong magnetic order, or give one to a crystal that really has none."], "caution": "Some of these results are doubtful; see the notes after them.", "structure": {"cell": {"a": 16.126, "b": 5.79, "c": 10.662, "beta": 115.74}, "sites": [["Nb", "4e", 0, 0.1965, 0.25], ["Mn", "8f", 0.1816, 0.3106, 0.0469], ["P", "8f", 0.0333, 0.4484, 0.9297], ["P", "8f", 0.0637, 0.1481, 0.6664], ["P", "8f", 0.1188, 0.0492, 0.5083], ["P", "8f", 0.1572, 0.3276, 0.2434], ["P", "8f", 0.1788, 0.3254, 0.8381], ["P", "8f", 0.2264, 0.3219, 0.5739]], "relaxed_in": "r²SCAN", "starting_structure": "a calculated one from the Materials Project", "slab": {"atoms": 90, "thickness_A": 22.8, "surface_cell": {"a": 5.79, "b": 10.6, "gamma": 74.2}}}, "values": {"mean_surface_energy_J_per_m2": null, "ionisation_energy_eV": null, "electron_affinity_eV": null}, "ground_state": {"method": "r²SCAN", "program": "dft", "energy_above_hull_meV_per_atom": 0, "magnetic_order": "antiferromagnetic"}, "notes_on_the_results": {"notes": ["The slab, or the cell that it's set against, may not have kept the crystal's state of spins and orbitals. So its figures are unreliable, and none is given as a value.", "The remaining notes are on the crystal's structure and ground state.", "Calculated moments can open a gap as narrow as this crystal's in one that is really a metal, as r²SCAN's do in TaSe₂, though a real gap may also be wider."], "on_the_method": {"known_error": "None applies, since it gives no value."}}, "run_times": {"this_property": ["The learned potential PET-OMat, first guess at the structure, which DFT may not use (30 atoms): 11 s on 4 vCPUs (AMD EPYC).", "The learned potential PET-OMat, screening and relaxations of candidate slabs, 4 runs: from 69 s (at most 96 atoms, 1 face) to 5.0 min (at most 200 atoms, 1 face) on 16 vCPUs, summing to 11 min.", "r²SCAN relaxation in a fixed cell, 6 runs (spin-polarised, cell with vacuum): from 3.2 min (60 atoms, 21 k-points, 5 steps) to 14 min (90 atoms, 21 k-points, 10 steps) on 16 vCPUs (AMD EPYC), summing to 38 min.", "r²SCAN single point (60 atoms, 40 k-points, spin-polarised, cell with vacuum): 17 min on 16 vCPUs (AMD EPYC).", "r²SCAN single point, 2 runs (90 atoms, spin-polarised, cell with vacuum): 72 min (70 k-points) and 4.1 h (15 k-points) on 32 vCPUs.", "r²SCAN single point, 11 runs (spin-polarised): from 47 s (60 atoms, 6 k-points, cell with vacuum) to 7.9 min (30 atoms, 540 k-points) on 16 vCPUs (AMD EPYC), summing to 46 min.", "r²SCAN single point (90 atoms, 60 k-points, spin-polarised, cell with vacuum): 21 min on 32 vCPUs (AMD EPYC).", "HSE06 single point with band energies (30 atoms, 24 k-points, bands at 7 k-points, spin-polarised): 4.8 min on 16 vCPUs (AMD EPYC).", "HSE06 single point, 2 runs (spin-polarised): 26 min (30 atoms, 24 k-points) and 2.1 h (60 atoms, 6 k-points, cell with vacuum) on 16 vCPUs (AMD EPYC).", "r²SCAN single point with band energies, 2 runs (30 atoms, bands at 1 k-point, spin-polarised): 22 s (24 k-points) and 33 s (45 k-points) on 16 vCPUs (AMD EPYC).", "HSE06 single point, with its SCF unconverged, 2 runs (60 atoms, 8 k-points, spin-polarised, cell with vacuum): 7.8 to 25 min each on 32 vCPUs (AMD EPYC).", "HSE06 single point, with its SCF unconverged (60 atoms, 6 k-points, spin-polarised, cell with vacuum): 10 min on 16 vCPUs (AMD EPYC).", "r²SCAN relaxation in a fixed cell (90 atoms, 35 k-points, spin-polarised, cell with vacuum, 3 steps): 2.2 h on 16 vCPUs (AMD EPYC).", "r²SCAN relaxation in a fixed cell (60 atoms, 12 k-points, spin-polarised, cell with vacuum, 14 steps): 1.7 h on 32 vCPUs (AMD EPYC).", "HSE06 single point, unfinished (60 atoms, 12 k-points, spin-polarised, cell with vacuum): 7.5 h on 16 vCPUs (AMD EPYC).", "r²SCAN single point, with its SCF unconverged (90 atoms, 15 k-points, spin-polarised, cell with vacuum): 50 min on 16 vCPUs (AMD EPYC).", "r²SCAN relaxation in a fixed cell, with its SCF unconverged (60 atoms, 12 k-points, spin-polarised, cell with vacuum): 13 min on 16 vCPUs (AMD EPYC).", "r²SCAN single point with band energies (90 atoms, 15 k-points, bands at 22 k-points, spin-polarised, cell with vacuum): 38 min on 16 vCPUs (AMD EPYC).", "Together these used 509 vCPU-hours.", "These runs were for 3 cuts of its faces together."]}}